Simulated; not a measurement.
{"formula": "NaPaCl6", "space_group": "R-3", "property": "refractive index and optical absorption", "method": {"name": "r²SCAN+rVV10 by independent particles, moved to HSE06's gap, without excitons, local fields, phonons or spin–orbit coupling", "program": "dft", "known_error": "In our tests on 54 crystals with direct gaps over 1.2 eV, it missed the refractive index measured below the gap by 3% on average, while Abbe numbers were about a quarter too high, and absorption near the edge was often only half the measured."}, "notes": ["If p, d or f levels of Pa form a band edge, spin–orbit coupling mixes them, which can brighten a weak or forbidden transition, though not one that parity forbids, and can shrink the spread between polarisations. r²SCAN+rVV10 misplaces the f levels of Pa, so the transitions from or to them are unreliable.", "The onsets share the error of HSE06's gap. In our three tests on gaps that end in an empty f level, HSE06 without spin–orbit coupling lay 0 to 1.1 eV above the measured optical gap.", "Coordinates of k are in the reciprocal axes of the conventional cell.", "The remaining notes are on the crystal's structure and ground state.", "Few compounds of Pa have been made, so a missing competing phase is likelier than usual.", "Where empty 5f levels set the gap, that in r²SCAN+rVV10 can be far narrower than a hybrid functional's, and we haven't tested it against measurement.", "With spin–orbit coupling a gap in r²SCAN+rVV10 is usually too narrow, so it needn't be nearer the real one than the gap without."], "caution": "Some of these results are doubtful; see the notes after them.", "structure": {"cell": {"a": 6.511, "c": 18.308}, "sites": [["Na", "3a", 0, 0, 0], ["Pa", "3b", 0, 0, 0.5], ["Cl", "18f", -0.0156, 0.3121, 0.5805]], "relaxed_in": "r²SCAN+rVV10", "starting_structure": "a guess, made by putting other elements into another crystal's structure, and relaxing or resizing it with learned potentials"}, "values": {"refractive_index_at_long_wavelengths": 1.8, "electronic_permittivity": 3.25, "refractive_index_at_589_nm": 1.85, "birefringence_at_long_wavelengths": 0.0, "birefringence_at_589_nm": 0.001, "abbe_number": 25, "onset_of_direct_absorption_at_1_per_μm_eV": 4.35, "onset_above_band_gap_eV": 0.03, "onset_of_direct_absorption_at_10_per_μm_eV": 4.61, "direct_absorption_at_589_nm_per_μm": 0, "efficiency_of_an_ideal_solar_cell_0.5_μm_thick_by_direct_absorption_percent": 0.0}, "ground_state": {"method": "r²SCAN+rVV10", "program": "dft", "energy_above_hull_meV_per_atom": 0, "magnetic_order": "none"}, "notes_on_the_results": {"notes": ["Every transition is moved up by 1.34 eV, which makes the least direct gap 4.33 eV, as in HSE06. That is also its band gap.", "The transition across r²SCAN+rVV10's least direct gap, at the zone-boundary point k = (0, 0.5, 1), is forbidden or nearly so: its Kane energy 2|p|²/m is under 0.01 eV. The first transition at that point whose mean Kane energy is 1 eV or more lies 2.92 eV higher.", "Some polarisation reaches 1 per μm at 4.34 eV, and at 4.59 eV all of them do, a spread of 0.24 eV. By axis, it is first reached at 4.34 eV across c and 4.59 eV along c. In between, the strongest absorption falls back to 0.42 per μm, at 4.52 eV.", "Up to 11 eV, the mean ε₂, smoothed by 0.1 eV, has 5 peaks, of which the lowest in energy and the most prominent are 3.9 at 4.7 eV, 3.2 at 5.2 eV, 4.3 at 7.5 eV and 4.6 at 8.0 eV.", "Spin–orbit coupling, which is left out, narrows the least direct gap by 0.18 eV, and may move the onsets by as much."]}, "run_times": {"this_property": ["HSE06 single point with band energies (8 atoms, 50 k-points, bands at 3 k-points): 55 s on 16 vCPUs (Intel Xeon).", "r²SCAN+rVV10 single point with independent-particle optics (8 atoms, 98 k-points, 85 bands, k·p interpolation between the k-points): 31 s on 4 vCPUs (Intel Xeon).", "r²SCAN+rVV10 single point with independent-particle optics (8 atoms, 98 k-points, 1 k-point for the optics, 30 empty bands): 32 s on 4 vCPUs (Intel Xeon).", "Together these used 19 vCPU-minutes."]}}